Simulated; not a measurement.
{"formula": "C5H5AuClNO", "space_group": "P-1", "property": "Mössbauer parameters", "of": {"nucleus": "197Au"}, "method": {"name": "r²SCAN+rVV10", "program": "dft", "known_error": "Those of linear gold(I) were 11 to 38% too small, and those of square-planar gold(III) up to 1.9 mm/s off, most of all where the measured one is near zero."}, "notes": ["Spin–orbit coupling is left out, which can move the gradients at and beside Au. In our tests it moved some heavy elements' by next to nothing, and Bi's in Bi₂Se₃ by over half.", "The line was fitted to shifts from −1.47 to +2.45 mm/s, so one outside that range may be further off.", "The remaining notes are on the crystal's structure and ground state.", "In a crystal of molecules, the gap in r²SCAN+rVV10 was typically 35 to 45% narrower than by G₀W₀ in our tests."], "values": {"sites": {"Au1": {"isomer_shift_mm_per_s": null, "quadrupole_splitting_mm_per_s": -6.1, "Vzz_1e21_V_per_m2": -57.3, "asymmetry": 0.15, "Vzz_axis": "towards a neighbouring C"}, "Au2": {"isomer_shift_mm_per_s": null, "quadrupole_splitting_mm_per_s": -6.0, "Vzz_1e21_V_per_m2": -56.5, "asymmetry": 0.1, "Vzz_axis": "towards a neighbouring C"}}}, "structure": {"cell": {"a": 8.597, "b": 9.28, "c": 9.455, "alpha": 81.38, "beta": 67.77, "gamma": 82.08}, "sites": [["N", "2i", 0.0431, 0.2351, 0.1808], ["N", "2i", 0.2809, 0.9175, 0.2053], ["H", "2i", 0.0058, 0.5857, 0.1807], ["H", "2i", 0.091, 0.3077, 0.2199], ["H", "2i", 0.1232, 0.1861, 0.087], ["H", "2i", 0.2196, 0.4478, 0.9308], ["H", "2i", 0.24, 0.4467, 0.443], ["H", "2i", 0.2615, 0.9943, 0.2781], ["H", "2i", 0.3973, 0.9091, 0.1215], ["H", "2i", 0.4466, 0.8272, 0.493], ["H", "2i", 0.5036, 0.5971, 0.8253], ["H", "2i", 0.5136, 0.6101, 0.3105], ["Au", "2i", 0.05, 0.1705, 0.599], ["Au", "2i", 0.2003, 0.9621, 0.7994], ["C", "2i", 0.1115, 0.8019, 0.745], ["C", "2i", 0.1324, 0.609, 0.1065], ["C", "2i", 0.1699, 0.8249, 0.2278], ["C", "2i", 0.2133, 0.7219, 0.6195], ["C", "2i", 0.2165, 0.7179, 0.1215], ["C", "2i", 0.2423, 0.5386, 0.9776], ["C", "2i", 0.2678, 0.5456, 0.4725], ["C", "2i", 0.3683, 0.741, 0.5058], ["C", "2i", 0.3866, 0.6091, 0.9219], ["C", "2i", 0.4025, 0.6279, 0.4111], ["O", "2i", 0.1517, 0.5998, 0.5989], ["O", "2i", 0.3744, 0.7166, 0.0074], ["Cl", "2i", 0.2998, 0.1784, 0.3853], ["Cl", "2i", 0.3137, 0.1453, 0.8625]], "relaxed_in": "r²SCAN+rVV10", "starting_structure": "a measured one from the Crystallography Open Database"}, "ground_state": {"method": "r²SCAN+rVV10", "program": "dft", "energy_above_hull_meV_per_atom": 332, "magnetic_order": "none"}, "notes_on_the_results": {"notes": ["The parameters are for atoms at rest. Velocities are for the γ ray of 77.3 keV. The splitting has the sign of eQVzz, for the ground level's tabulated quadrupole moment Q of +547 mb (Stone, IAEA, INDC(NDS)-0833, 2021). A site's number counts its element's sites in the structure's order.", "At Au1 the isomer shift comes out as +4.14 mm/s.", "At Au2 the isomer shift comes out as +4.06 mm/s.", "By Löwdin's projections in the DFT code, Au1's d orbitals hold 9.58 electrons, and dxy + dx²−y² − (dxz + dyz)/2 − dz² is +0.34, with z along the axis of Vzz; Au2's d orbitals hold 9.57 electrons, and dxy + dx²−y² − (dxz + dyz)/2 − dz² is +0.34, with z along the axis of Vzz. These counts move charge from anions to cations, so they compare only between sites with like neighbours, and to about 0.03 electron. A positive imbalance makes Vzz more positive, but uneven p orbitals, which aren't counted, often outweigh it.", "The isomer shift is against a source in Pt, from the density at the nucleus by a straight line that is fitted to the measured shifts of 12 sites. It misses those by nearly a fifth of their range, so the shift isn't given as a value."]}, "run_times": {"this_property": ["r²SCAN+rVV10 single point with electric field gradients (56 atoms, 64 k-points): 3.5 min on 4 vCPUs (Intel Xeon).", "r²SCAN+rVV10 single point (56 atoms, 64 k-points): 81 s on 16 vCPUs (Intel Xeon).", "Together these used 35 vCPU-minutes."]}}